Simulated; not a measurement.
{"property": "adsorption energy beyond DFT", "adsorbate": "HF", "adsorbate_name": "hydrogen fluoride", "adsorbate_formula": "HF", "surface": "α-cristobalite SiO₂(101) with 4.9 single silanols per nm²", "series": ["Adsorption of the hydrides of C, N, O and F on α-cristobalite SiO₂(101) with 4.9 single silanols per nm², changing the element", "Adsorption of the hydrogen halides on α-cristobalite SiO₂(101) with 4.9 single silanols per nm², changing the halogen", "Adsorption of fluorinating gases on α-cristobalite SiO₂(101) with 4.9 single silanols per nm², changing the gas", "Adsorption of HF on hydroxylated crystalline oxides, changing the oxide", "Adsorption of HF on hydroxylated SiO₂, changing its form and face", "Adsorption of HF on the metals, nitrides and oxides that meet in selective deposition, changing the surface", "Adsorption of HF on α-cristobalite SiO₂(101), changing how the surface is ended"], "definition": "The energy of the slab with one adsorbate, less those of the relaxed clean slab and the free adsorbate, so that a negative one means binding. It has no zero-point, thermal or spin–orbit term.", "slab": "The slab was cut from the bulk crystal, with two sheets of tetrahedra. Its lowest layers are held at the bulk's places, and their cut bonds are capped with H. Its top was annealed with the learned potential PET-MAD-S 1.6, and r²SCAN+rVV10 then chose among several forms. Its cell has 64 O, 32 Si and 16 H, and one adsorbate on one side, which is 0.61 per nm².", "structures": "A value beyond DFT is from single points on r²SCAN+rVV10's lattice and structures, and not at its own minimum. The structure with the adsorbate is the lowest found in which it stays whole, from poses that learned potentials proposed. No atom of it is within bonding distance of the surface. It donates 1 hydrogen bond and accepts 2 hydrogen bonds.", "methods": {"RPA": "Exact exchange and the RPA's correlation on PBEsol's orbitals, with PAW, cutoffs of 570 eV for the orbitals and 200 eV for the response, and the DFT code's own corrections for that cutoff and for the mesh. It takes the whole slab, without spin, in a cell 20 Å high, with the Γ point, and the free adsorbate in a box. rSE adds renormalised single excitations.", "CCSD(T)-corrected": "The slab's value in RPA+rSE, plus CCSD(T)'s less RPA+rSE's on the slab's atoms that lie round the adsorbate, which are cut alike from the clean slab. With H on their 10 cut bonds they make the cluster H14O13Si7. CCSD(T) is MP2, extrapolated from triple- and quadruple-zeta sets with half of the counterpoise correction, plus its difference from MP2 in the smaller set, with frozen cores, frozen natural orbitals and a tolerance of 1 meV. The sets are correlation-consistent, with diffuse functions on F and O. The cluster's RPA is extrapolated like its MP2, and its functionals take the larger set.", "the functionals": "Plane-wave PAW DFT, with a dipole correction and Gaussian smearing of 0.01 eV, extrapolated to none. r²SCAN+rVV10 relaxed the slabs at a cutoff of 570 eV with the Γ point. rev-vdW-DF2, RPBE-D3, HSE06-D3 and ωB97M-V are self-consistent single points on those structures, at 510 eV (570 for ωB97M-V). D3 is the dftd3 library's, with zero damping for RPBE and Becke–Johnson damping for HSE06. The free adsorbate is in a box, at Γ. The DFT code's cutoffs are the middle of a smooth edge, and its single points have its search for lower electronic states. The slab's runs have no spin, and that with the adsorbate was tested for a magnetic state."}, "known_errors": {"beyond DFT": "This sort of face and adsorbate is unchecked against measurements. Against 14 measured energies of small molecules on hydroxylated silica, CCSD(T)-corrected erred by 0.43 eV (79%) on average, nearly all by binding too strongly, which missed our marks; r²SCAN+rVV10 erred by 0.51 eV (95%) in the same cases. All but one set a powder against the best site of one patch of glass, which is a hollow or a strained Si. In tests of convergence alone, a finer mesh or a higher response cutoff moved the RPA by 0.01 eV (1%) on average. A larger cluster moved the corrected value by 0.01 eV (1%). It also keeps the difference between RPA+rSE in plane waves and in Gaussians, which was 0.02 eV (2%) on average and 0.09 eV at most.", "the functionals": "Against 14 measured energies of small molecules on hydroxylated silica, r²SCAN+rVV10 failed our check. It missed them by 0.51 eV on average (95% of their mean), mostly binding too strongly, and changes between like cases by 0.30 eV (326%). The other methods' errors in the energies were 83% in rev-vdW-DF2, 78% in RPBE-D3, 101% in HSE06-D3 and 93% in ωB97M-V. All but one of those cases set a powder against the best site of a small patch of glass, which has deep hollows and strained Si. They leave out additions across a Si–O bond, by a rule made after the first results. On quartz, the one crystal, r²SCAN+rVV10's error was 5%. None of those adsorbates had F. In 76 adsorptions of molecules on silicon and, less often, its oxide and nitride, mostly weak ones, the mean differences from our values corrected to CCSD(T) were 8% (0.05 eV) for r²SCAN+rVV10, 10% for rev-vdW-DF2, 12% for ωB97M-V, 15% for RPBE-D3 and 17% for HSE06-D3. In 70 random cases, two searches that were at least as thorough as this one differed by over 0.05 eV in five (by up to 1.2 eV, or about 50%), and in a sixth only one of them found a minimum with the molecule whole. So a lower structure is missed in a few per cent or more. In 25 cases, 1.3 to 2 times the area moved the energy by 0.02 eV on average (1%), and 0.19 at most. In 27 cases on nine crystalline faces, a slab half as thick again moved it by 0.01 eV on average (1%) and 0.08 at most, but on rutile TiO₂(110) the thickness moved it by up to 0.3 eV (12%)."}, "adsorption_energy_eV": {"CCSD(T)-corrected": -0.62, "RPA+rSE": -0.65, "RPA": -0.56, "r²SCAN+rVV10": -0.72, "rev-vdW-DF2": -0.65, "RPBE-D3": -0.53, "HSE06-D3": -0.67, "ωB97M-V": -0.63}, "agreement": "All the methods agree on the sign.", "by_how_much_each_binds_more_than_that_CCSD(T)_value_percent": {"RPA+rSE": 5, "RPA": -10, "r²SCAN+rVV10": 16, "rev-vdW-DF2": 5, "RPBE-D3": -15, "HSE06-D3": 8, "ωB97M-V": 2}, "parts_of_RPA+rSE_eV": {"without_correlation": -0.31, "RPA_correlation": -0.25, "single_excitations": -0.09}, "the_cluster": {"adsorption_energy_on_it_alone_eV": {"r²SCAN+rVV10": -0.7, "ωB97M-V": -0.62, "Hartree–Fock": -0.4, "MP2": -0.59, "RPA": -0.52, "RPA+rSE": -0.63, "CCSD(T)": -0.6}, "the_slab's_CCSD(T)_value_with_r²SCAN+rVV10_in_place_of_RPA+rSE_eV": -0.61, "whole_counterpoise_correction_of_extrapolated_MP2_eV": 0.015, "largest_T1_diagnostic": 0.012, "structure": {"about": "In Å, with z along the outward normal. The cluster's last 10 H are its caps.", "adsorbate": ["F 0.00 0.00 0.00", "H 0.61 -0.64 -0.42"], "cluster": ["O 1.99 -1.01 -3.70", "O -1.74 2.14 -3.69", "Si 2.79 0.40 -3.71", "Si -0.91 3.53 -3.70", "O 1.79 1.61 -3.34", "Si -1.55 -1.90 -3.13", "O -0.07 -2.52 -2.89", "O -1.41 -0.34 -2.76", "O 2.34 -3.47 -2.78", "Si 1.47 -2.13 -2.65", "Si -2.27 1.03 -2.63", "O 3.98 0.40 -2.62", "O 0.24 3.55 -2.57", "Si 1.61 2.76 -2.18", "Si 5.28 -0.49 -2.26", "O -2.59 -2.69 -2.18", "O 1.63 -1.52 -1.12", "O -2.08 1.65 -1.14", "H 2.54 -1.38 -0.81", "H -1.62 1.07 -0.51", "O 1.56 2.16 -0.70", "O 4.89 -1.23 -0.87", "H 0.91 1.49 -0.44", "H 5.26 -2.10 -0.70", "H 3.38 0.59 -5.06", "H -0.32 3.73 -5.05", "H -1.83 4.66 -3.42", "H -1.97 -2.09 -4.54", "H 2.27 -4.41 -2.99", "H -3.67 0.66 -2.94", "H 2.75 3.71 -2.18", "H 5.49 -1.50 -3.32", "H 6.46 0.41 -2.17", "H -3.34 -3.28 -2.23"]}}, "run_times": ["r²SCAN+rVV10 and ωB97M-V on capped clusters or the free adsorbate, in a quadruple-zeta basis, in the DFT code (36 atoms): 10 s on one H100.", "r²SCAN+rVV10 and ωB97M-V on capped clusters or the free adsorbate, in a quadruple-zeta basis, in the DFT code (2 atoms): 3 s on 16 vCPUs (AMD EPYC).", "MP2 on capped clusters or the adsorbate, in triple- and quadruple-zeta bases, in the DFT code (36 atoms): 106 s on one H100.", "MP2 on capped clusters or the adsorbate, in triple- and quadruple-zeta bases, in the DFT code (2 atoms): 3 s on 16 vCPUs (AMD EPYC).", "the RPA on PBEsol's orbitals, for capped clusters or the adsorbate, in triple- and quadruple-zeta bases, in the DFT code (34 atoms): 103 s on one H200.", "the RPA on PBEsol's orbitals, for capped clusters or the adsorbate, in triple- and quadruple-zeta bases, in the DFT code (2 atoms): 4 s on 16 vCPUs (AMD EPYC).", "CCSD(T) on capped clusters or the free adsorbate, in a triple-zeta basis, in the DFT code (36 atoms): 29 s on one H100.", "CCSD(T) on capped clusters or the free adsorbate, in a triple-zeta basis, in the DFT code (2 atoms): 2 s on 16 vCPUs (AMD EPYC).", "the RPA on PBEsol's orbitals, in the DFT code, 2 runs (112 to 114 atoms): 59 s each on one H200.", "the RPA on PBEsol's orbitals, in the DFT code (2 atoms): 12 s on one H100."]}